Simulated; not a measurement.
{"formula": "Sr2Co0.5Ca0.5WO6", "space_group": "P-1", "property": "random alloy", "of": {"alloy": "Sr2Co1-xCaxWO6", "x": 0.5}, "method": {"name": "r²SCAN+U (U = 2.3 eV on Co and 3 eV on W) on a special quasirandom cell of 120 atoms, at 0 K and without the entropy of mixing; the gap is HSE06's without spin–orbit coupling, from that cell's highest filled level to its lowest empty one", "program": "The DFT code, and icet 4.0 for the arrangement", "known_error": "In our tests on 44 magnetic insulators of 3d metals, HSE06 missed the measured gap, mostly an edge of absorption, by 0.7 eV on average, and was usually too wide."}, "notes": ["The gap is that of one small arrangement, whose outermost levels may lie on a few atoms, so it can differ in a larger cell.", "In our tests two codes' mixing energies differed by up to 1.3 meV per atom, which here would be 0.05 eV in the interaction parameter.", "r²SCAN+U can choose the wrong magnetic order for an end member, or give one to a crystal that really has none.", "The cell has only 12 shared sites, so it is a rough stand-in for a random alloy.", "The distances are means over each shared site's 6 nearest atoms.", "The formation energy is relative to fcc Sr (ferromagnetic in r²SCAN, unlike the real metal; the moments lower that metal by about 8 meV per Sr atom), fcc Ca, Co's fitted energy, W's fitted energy and O₂'s fitted energy."], "structure": {"cell": {"a": 5.715, "b": 5.701, "c": 5.704, "alpha": 119.87, "beta": 90.11, "gamma": 119.81}, "sites": [["Sr", "2i", 0.2504, 0.4954, 0.7462], [{"Co": 0.5, "Ca": 0.5}, "1a", 0, 0, 0], ["W", "1f", 0.5, 0, 0.5], ["O", "2i", 0.2282, 0.9956, 0.6941], ["O", "2i", 0.2714, 0.9372, 0.2], ["O", "2i", 0.3002, 0.534, 0.3007]], "relaxed_in": "r²SCAN+U", "starting_structure": "one between the relaxed Sr2CoWO6 and Sr2CaWO6, both begun in the structure of Sr2CoWO6, which is a calculated one from the Materials Project"}, "values": {"band_gap_eV": 3.61, "mixing_energy_meV_per_atom": 6.3, "interaction_parameter_eV_per_shared_site": 0.252, "formation_energy_eV_per_atom": -2.832, "net_spin_moment_μB_per_atom": 0.0, "mean_sizes_of_spin_moments_in_atomic_spheres_μB": {"Co": 2.63}, "density_g_per_cm3": 6.35, "volume_Å3_per_atom": 13.19, "volume_above_vegards_law_percent": 0.1, "mean_nearest_neighbour_distances_Å": {"Co–O": 2.13, "Ca–O": 2.26}}, "ground_state": {"method": "r²SCAN+U", "program": "dft", "energy_above_hull_meV_per_atom": 11}, "notes_on_the_results": {"notes": ["By a learned potential, Sr2CaWO6 would distort in this structure and gain 5 meV per atom. Its energy and volume leave that out, while the alloy's cell was free to distort, so the mixing energy may be too low, and the departure from Vegard's law may be the distortion's.", "Among measured and predicted phases the hull is of Sr2CaWO6 (P2_1/c) and Sr2CoWO6 (P2_1/c), and lies 5 meV per atom below the end members in this structure, from which the mixing energy is taken.", "The cell's spins were started in the antiferromagnetic order that was found for Sr2CoWO6, with its ions' orbitals filled as in the end members. No other start was tried, so a lower state may exist, and a real alloy's spins may be disordered. The mixing energy is taken from each end member's own lowest state, which for Sr2CaWO6 has no moments.", "The search for the arrangement kept half of the Ca atoms on the sites of each direction of spin, as a random alloy has them on average. The cell is partly ordered, since its pairs' correlations miss a random alloy's by up to 1.00, so its mixing energy may differ from a random alloy's.", "The structure is the supercell's average, in Sr2CoWO6's symmetry, and the atoms lie up to 0.45 Å from its sites. A learned potential took the relaxation's first steps, and DFT finished it."]}, "run_times": {"this_property": ["The learned potential PET-OMat, first guess at the structure, which DFT may not use (10 atoms): 9 s on 4 vCPUs (Intel Xeon).", "r²SCAN+U single point (10 atoms, 4×4×4 k-mesh, spin-polarised): 15 s on 4 vCPUs (AMD EPYC).", "r²SCAN+U search for the lowest filling of the orbitals, 3 runs (spin-polarised, light settings): from 16 s (20 atoms, 12 k-points) to 66 s (10 atoms, 3×3×3 k-mesh) on 4 vCPUs (AMD EPYC), summing to 2.2 min.", "r²SCAN+U single point, 8 runs: from 8 s (10 atoms, 4×4×4 k-mesh, light settings) to 17 s (10 atoms, 4×4×4 k-mesh, spin-polarised) on 4 vCPUs (AMD EPYC), summing to 1.7 min.", "r²SCAN+U single point, 8 runs (spin-polarised): from 8 s (20 atoms, 32 k-points, light settings) to 43 min (120 atoms, 36 k-points) on 16 vCPUs, summing to 44 min.", "r²SCAN+U relaxation (10 atoms, 4×4×4 k-mesh, spin-polarised, 10 steps): 40 s on 4 vCPUs (AMD EPYC).", "r²SCAN+U relaxation, 6 runs (spin-polarised): from 10 s (10 atoms, 4×4×4 k-mesh, 2 steps) to 13 min (120 atoms, 8 k-points, 5 steps) on 16 vCPUs, summing to 15 min.", "r²SCAN+U single point with band energies, 5 runs (spin-polarised): from 11 s (20 atoms, 24 k-points, bands at 13 k-points) to 28 min (120 atoms, 36 k-points, bands at 57 k-points) on 16 vCPUs, summing to 50 min.", "r²SCAN+U+SOC single point with band energies (20 atoms, 24 k-points, bands at 13 k-points): 93 s on 16 vCPUs (AMD EPYC).", "The learned potential PET-MAD, first guess at the structure, which DFT may not use (20 atoms): 19 s on 4 vCPUs (AMD EPYC).", "r²SCAN+U single point, 3 runs: from 9 s (20 atoms, 32 k-points, spin-polarised) to 12 s (10 atoms, 7×7×7 k-mesh) on 16 vCPUs (AMD EPYC), summing to 30 s.", "r²SCAN+U relaxation, 3 runs (20 atoms): from 10 s (24 k-points, 5 steps) to 19 s (168 k-points, 2 steps) on 16 vCPUs (AMD EPYC), summing to 44 s.", "r²SCAN+U single point with band energies, 3 runs (10 atoms, 7×7×7 k-mesh): from 12 s (bands at 45 k-points) to 22 s (bands at 230 k-points) on 16 vCPUs (AMD EPYC), summing to 49 s.", "The learned potential PET-OMat, relaxations of the shaken end members, with the choice of their supercell (120 atoms): 3.4 min on 4 vCPUs (AMD EPYC).", "icet and the learned potential PET-OMat, search for a special quasirandom structure, and its relaxation to start DFT from, 2 runs (120 atoms): 1.7 to 2.0 min each on 4 vCPUs (AMD EPYC).", "HSE06 single point with band energies (120 atoms, 4 k-points, bands at 3 k-points, spin-polarised): 15 min on 32 vCPUs (Intel Xeon).", "Together these used 39 vCPU-hours.", "Of these, the runs added for a random alloy's supercell (methods run: a learned potential, r²SCAN+U, HSE06) used 38 vCPU-hours.", "A calculation may also rest on runs that weren't added for it.", "Its runs, timed or not, include those on its pure end members."]}}